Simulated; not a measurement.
{"formula": "Cr2AlC", "space_group": "P6_3/mmc", "property": "the elastic constants, and the bulk, shear and Young's moduli", "method": {"name": "small strains, starting from the crystal as relaxed in vdW-DF3-opt2", "program": "VASP 6.6.1", "run_in": "vdW-DF3-opt2", "as_run": ["VASP strained the relaxed crystal, in vdW-DF3-opt2."], "in_general": "The cell is strained slightly along each independent direction, its atoms are relaxed, and the elastic constants are read from the stresses, in the ground state's own method and magnetic order. The moduli are Hill's means for a dense polycrystal at 0 K. They say how a perfect crystal gives at first, and nothing of when it yields or breaks. Our DFT code, VASP or ABINIT gives the forces and stresses, and our own scripts fit the constants to them. Outside our DFT code they also relax the atoms, and they correct VASP's stress for its cutoff."}, "notes": ["VASP strained the relaxed crystal, in vdW-DF3-opt2."], "structure": {"cell": {"a": 2.83, "c": 12.632}, "sites": [["Cr", "4f", "1/3", "2/3", 0.5849], ["Al", "2c", "1/3", "2/3", 0.25], ["C", "2a", 0, 0, 0]], "relaxed_in": "vdW-DF3-opt2", "starting_structure": "a calculated one from the Materials Project"}, "values": {"bulk_modulus_in_GPa": 183, "shear_modulus_in_GPa": 136, "Young's_modulus_in_GPa": 327}, "notes_on_the_results": {"notes": ["Elastic constants in GPa (atoms relaxed under strains of about 2%, x along a and y in the plane of a and b, averaged over magnetic domains): C₁₁ = 358, C₁₂ = 72.3, C₁₃ = 107, C₃₃ = 358, C₄₄ = 138.", "A polycrystal, by Hill's mean: bulk modulus 183 GPa, shear modulus 136 GPa, Young's modulus 327 GPa, Poisson's ratio 0.20."]}, "run_times": {"this_calculation": ["The learned potential PET-OMat, finite-difference Hessian to precondition DFT's relaxation, 7 runs (16 atoms): 10 to 11 s each on 4 vCPUs (Intel Xeon), summing to 72 s.", "VASP, vdW-DF3-opt2 relaxation in a fixed cell for the elastic constants, 7 runs (16 atoms, 1,200 k-points, spin-polarised): from 20 min (2 steps) to 1.9 h (3 steps) on 32 vCPUs, summing to 7.8 h.", "Together these used 250 vCPU-hours."]}}